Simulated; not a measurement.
{"formula": "Sc2MgHf2", "space_group": "P-3m1", "property": "electric field gradients and quadrupole couplings", "method": {"name": "r²SCAN", "program": "dft", "known_error": "In our tests on 74 crystals, none a known magnet or with a U, 83 quadrupole couplings lay typically 10% from the measured ones, but small ones can be far off, and in four salts with nearly degenerate d orbitals Fe's Mössbauer splittings were mostly 1.6 to 3 times too large."}, "notes": ["The gradients are for atoms at rest. Vzz is the tensor's principal value of largest size. A coupling is the size of eQVzz/h, for the isotope's tabulated quadrupole moment Q (Stone, IAEA, INDC(NDS)-0833, 2021).", "Spin–orbit coupling is left out, which can move the gradients at and beside Hf. In our tests it moved some heavy elements' by next to nothing, and Bi's in Bi₂Se₃ by over half.", "The gradients are those of the magnetic state, whose order, uneven filling of the orbitals or slight distortion can give a site a gradient or an asymmetry that the structure's symmetry forbids. Where it makes a site's atoms differ, the largest is given. An NQR line leaves out the hyperfine field of that order, which would split it."], "caution": "Some of these results are doubtful; see the notes after them.", "values": {"sites": {"Sc": {"Vzz_1e21_V_per_m2": -0.03}, "Mg": {"Vzz_1e21_V_per_m2": -1.66, "asymmetry": 0.0, "isotope": "25Mg", "quadrupole_coupling_size_MHz": 7.97, "highest_NQR_line_MHz": 2.39}, "Hf": {"Vzz_1e21_V_per_m2": 18.1, "asymmetry": 0.0, "isotope": "177Hf", "quadrupole_coupling_size_MHz": 1478, "highest_NQR_line_MHz": 317}}}, "structure": {"cell": {"a": 3.233, "c": 12.959}, "sites": [["Sc", "2d", "1/3", "2/3", 0.2087], ["Mg", "1a", 0, 0, 0], ["Hf", "2d", "1/3", "2/3", 0.5949]], "relaxed_in": "r²SCAN", "starting_structure": "a calculated one from the Alexandria database"}, "ground_state": {"method": "r²SCAN", "program": "dft", "energy_above_hull_meV_per_atom": 32, "magnetic_order": "antiferromagnetic", "kind_of_order_is_decided_in_this_method": false}, "notes_on_the_results": {"notes": ["At Sc, a coarser mesh of k-points changes the gradient by 15%.", "At Mg and Hf, a coarser mesh of k-points may change the gradient by up to a quarter, or by 0.04 × 10²¹ V/m² where it is small.", "At Sc the asymmetry comes out as 0.00, with Vzz along c, and 45Sc's coupling and highest NQR line as 0.173 and 0.037 MHz. Only Vzz is given as a value, and it shows only that the gradient is near zero, since in a metal so small a one may be mostly the k-mesh's noise.", "The remaining notes are on the crystal's structure and ground state.", "The magnetic order is undecided, since the lowest states are too close to rank with confidence. DFT often gives a metal weak moments that the real one lacks, so this one's may not be real."]}, "run_times": {"this_property": ["r²SCAN single point with electric field gradients, 2 runs (5 atoms, spin-polarised): 78 s (2,000 k-points) and 2.3 min (4,375 k-points) on 16 vCPUs (AMD EPYC)."]}}